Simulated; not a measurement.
{"formula": "FeNi", "space_group": "C2/m", "property": "relaxed structure and formation energy", "method": {"name": "r²SCAN", "program": "dft", "known_error": "On magnetic metals in our tests, it missed measured formation enthalpies by 0.08 eV per atom and volumes by 2% on average. Its competing phases and elements may have used any of our builds. Put on one zero, their energies agreed within 0.13 meV per atom in nine of ten, but about one magnetic run in fifty ended in another state."}, "notes": ["A learned potential took the relaxation's first steps, and DFT finished it. No distortion of lower symmetry was looked for, except any that an order of spins or orbitals brings, so the crystal may be unstable against one.", "The hull is built from a list of measured and predicted phases of these elements, in the same method. Most of those were relaxed by a learned potential and then loosely by DFT, which in a few left the potential's cell as it was.", "In our tests the cohesive energies of 22 transition metals missed by 0.4 eV per atom on average, and a compound carries its elements' errors in proportion.", "The states at the Fermi level are averaged over about 0.1 eV.", "The formation energy is relative to ferromagnetic bcc Fe and ferromagnetic fcc Ni.", "r²SCAN puts the magnetic metals Cr, Fe and Co too low in energy beside many of their compounds, so one that has been made can seem unstable, most of all where that element is among its competing phases. In our tests, the formation energies of CoSb, Co₂P, Zr₂Co, HfCo₂, FeGe, FeSi and Cr₃Si lay about 0.1 to 0.2 eV per atom above measured ones, but those of Pt's alloys with Cr or Fe (CrPt₃, FePt, FePt₃ and Fe₃Pt) lay about as far below.", "r²SCAN can give a metal moments that are too large, or that the real one lacks, and can choose the wrong order."], "values": {"formation_energy_eV_per_atom": -0.014, "energy_above_hull_meV_per_atom": 91, "cohesive_energy_eV_per_atom": 4.67, "band_gap_eV": 0.0, "states_at_fermi_level_per_eV_per_atom": 0.62, "unenhanced_sommerfeld_coefficient_mJ_per_K2_per_mol_of_atoms": 1.47, "density_g_per_cm3": 8.48, "volume_Å3_per_atom": 11.22, "magnetic_order": "ferromagnetic", "kind_of_order_is_decided_in_this_method": true, "net_moment_μB_per_formula_unit": 3.49, "dimensions_of_bonding": 3, "is_polar": false, "nearest_neighbours_Å": {"Fe–Ni": 2.46}, "neighbours": {"Fe": "3 Ni (2 at 2.46 and 1 at 2.56 Å) and 9 Fe (8 at 2.47 to 2.60 and 1 at 2.92 Å)", "Ni": "3 Fe (2 at 2.46 and 1 at 2.56 Å) and 9 Ni at 2.48 to 2.60 Å [cuboctahedron]"}, "lowest_mixture_of_other_formulas": [{"formula": "FeNi3", "space_group": "Pm-3m", "share_of_atoms": 0.609, "formation_energy_eV_per_atom": -0.13, "structure_is_from": "the Materials Project"}, {"formula": "Fe8Ni", "space_group": "I4/mmm", "share_of_atoms": 0.391, "formation_energy_eV_per_atom": -0.044, "structure_is_from": "Alexandria"}], "energy_above_that_mixture_meV_per_atom": 82}, "measured": ["Measured on FeNi (tetrataenite, P4/mmm): density 8.28 g/cm³.", "Measured on FeNi (tetrataenite, P4/mmm): density 8.275 g/cm³ (calculated from cell).", "Measured on Fe0.5Ni0.5 (alloy, Fm-3m): saturation moment per atom 1.65 μB (magnetisation).", "Measured on Fe0.5Ni0.5 (alloy, Fm-3m): saturation moment per atom 1.56 μB (single crystal, 300 K, disordered, volume magnetization).", "Measured on Fe0.5Ni0.5 (alloy, Fm-3m): saturation moment per atom 1.69 μB (experimental value quoted from Swartzendruber et al.).", "Measured on FeNi (P4/mmm): volume 11.49 Å³/atom (diffraction)."], "structure": {"cell": {"a": 4.221, "b": 2.603, "c": 8.366, "beta": 102.53}, "sites": [["Fe", "4i", 0.2053, 0, 0.3712], ["Ni", "4i", 0.2748, 0, 0.876]], "relaxed_in": "r²SCAN", "before_relaxation": {"source": "a calculated one from the Alexandria database", "space_group": "C2/m", "cell": {"a": 4.263, "b": 2.608, "c": 8.437, "beta": 103.2}, "sites": [["Fe", "4i", 0.1983, 0, 0.3715], ["Ni", "4i", 0.2699, 0, 0.8747]]}}, "notes_on_the_results": {"notes": ["The crystal lies 91 meV per atom above another structure of this formula, a measured one (COD 9010017) in space group P4/mmm. That structure has a formation energy of −0.105 eV per atom and 11.2 Å³ per atom, and is listed with 2 atoms in its primitive cell. On its own mesh of k-points, that structure's gap is zero in r²SCAN."]}, "run_times": {"relaxation_and_ground_state": ["The learned potential PET-OMat, first guess at the structure, which DFT may not use (4 atoms): 6 s on 4 vCPUs (AMD EPYC).", "r²SCAN single point, 7 runs (4 atoms): from 8 s (189 k-points, spin-polarised) to 23 s (1,024 k-points, spin-polarised, light settings) on 4 vCPUs (Intel Xeon), summing to 1.9 min.", "r²SCAN single point, 15 runs (spin-polarised): from 6 s (8 atoms, 512 k-points, light settings) to 16 s (16 atoms, 324 k-points, light settings) on 16 vCPUs, summing to 2.8 min.", "r²SCAN relaxation, 6 runs (spin-polarised): from 6 s (4 atoms, 900 k-points, 6 steps) to 33 s (4 atoms, 5,103 k-points, 7 steps) on 16 vCPUs, summing to 2.0 min.", "r²SCAN single point with band energies, 2 runs (4 atoms, 5,103 k-points, bands at 628 k-points, spin-polarised): 15 to 32 s each on 16 vCPUs.", "Together these used 96 vCPU-minutes."]}}